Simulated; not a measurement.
{"material": "amorphous Lu₀.₆La₀.₄O₁.₅ on 4H-SiC", "family": "amorphous insulators on GaN and silicon carbide", "design": {"channel": "4H-SiC", "host": "Lu", "guest": "La", "share": 0.4, "nitrogen": 0}, "what": "one periodic stack of amorphous Lu₀.₆La₀.₄O₁.₅ and 4H-SiC(0001), with two interfaces", "formula": "La14Lu22C120H24O66Si120", "method": "Quenched from the melt with the learned potential PET-MAD, and partly relaxed in r²SCAN with the channel's inner planes held. The barriers use this stack's line-up, HSE06 edges for the channel, and dielectric-dependent PBE0 edges for the vibrating glass. The channel is two mirrored halves, whose backs are capped with hydrogen and face each other across a gap.", "check_against_measurements": {"summary": "Barriers for holes were compared with 18 photoemission values from three groups, mostly of simple oxides on GaN. A change of insulator within one group's values was 0.63 eV off, against 1.03 eV for predicting no change, but among the metal oxides alone it was hardly better than predicting no change. Barriers for electrons failed the same check (1.6 eV off, no better than no change), and oxynitrides, the interface's own dipole and the other properties are unchecked.", "properties": {"barrier for holes": {"bar": "missed, with an error in a change of 0.63 eV, where 0.5 was allowed and predicting no change gives 1.03", "least_change_taken_as_resolved": "0.65 eV"}}, "failed": {"barrier for electrons": "an error in a change of 1.63 eV, against a bar of 0.50 and 1.60 for predicting no change"}}, "known_limit": "Against 12 measured cases on GaN and SiC, ten of this method's conduction edges were within about 0.8 eV, as often high as low. MgO's was about 3 eV too low, and that of an oxide of Al and Ti 1.5 eV too high. So a change in the barrier for electrons between insulators was no better than predicting none.", "caveats": ["By our own rule, a cell is partly crystallised if its cations' strongest Bragg peak is over half a perfect crystal's. Glassy ones have 0.15 to 0.4 of it, and some lie between.", "The hybrid's gaps of these glasses can miss those of real films by about 2 eV either way. Silica's is 9.9 eV against a measured 8.9 (Afanas'ev and Stesmans, 2000), and MgO's barriers on GaN are 2.3 eV for holes and 0.1 for electrons, against a measured 1.2 and 2.8 (Supardan and colleagues, 2019)."], "caution": "Some of these results are doubtful; see the notes after them.", "quench_ps": 13.8, "partly_crystallised": false, "strongest_bragg_peak_of_the_cations": 0.304, "barriers_ev": {"electrons": 0.068, "holes": 2.101}, "r2scan_gap_at_one_k_point_ev": 1.002, "largest_force_left_ev_angstrom": 0.046, "structure_from_learned_potential": {"lattice_angstrom": [[9.228, 5.328, 0.0], [-9.228, 5.328, 0.0], [0.0, 0.0, 45.274]], "sites_fractional": [["Si", 0.0007, 0.5029, 0.6065], ["Si", 0.166, 0.8336, 0.6046], ["Si", 0.9975, 0.0002, 0.6052], ["Si", 0.1664, 0.3362, 0.6053], ["Si", 0.3331, 0.6685, 0.6054], ["Si", 0.3266, 0.164, 0.6056], ["Si", 0.4982, 0.5013, 0.6063], ["Si", 0.6643, 0.8363, 0.6062], ["Si", 0.4961, 0.9999, 0.6064], ["Si", 0.6651, 0.3371, 0.6054], ["Si", 0.8325, 0.6694, 0.6043], ["Si", 0.8331, 0.1704, 0.6068], ["C", 0.1665, 0.6674, 0.5914], ["C", 0.3321, 0.0007, 0.5915], ["C", 0.1634, 0.1676, 0.5914], ["C", 0.3337, 0.502, 0.5916], ["C", 0.4988, 0.8355, 0.5917], ["C", 0.4961, 0.3337, 0.5922], ["C", 0.664, 0.6682, 0.5919], ["C", 0.8314, 0.0024, 0.5922], ["C", 0.6648, 0.1679, 0.5927], ["C", 0.8332, 0.5021, 0.5915], ["C", 0.9999, 0.8351, 0.5909], ["C", 0.9988, 0.3351, 0.592], ["Si", 0.1665, 0.6665, 0.5498], ["Si", 0.3334, 0.0001, 0.5498], ["Si", 0.166, 0.1668, 0.5497], ["Si", 0.3336, 0.5004, 0.5498], ["Si", 0.4998, 0.8338, 0.5499], ["Si", 0.4992, 0.3335, 0.5501], ["Si", 0.6657, 0.6668, 0.55], ["Si", 0.8329, 0.0006, 0.5501], ["Si", 0.6663, 0.1666, 0.5503], ["Si", 0.8335, 0.5002, 0.5498], ["Si", 0.0001, 0.8337, 0.5495], ["Si", 0.9995, 0.3334, 0.5501], ["C", 0.1667, 0.5, 0.5359], ["C", 0.3333, 0.8333, 0.5359], ["C", 0.1667, 1.0, 0.5359], ["C", 0.3333, 0.3333, 0.5359], ["C", 0.5, 0.6667, 0.5359], ["C", 0.5, 0.1667, 0.5359], ["C", 0.6667, 0.5, 0.5359], ["C", 0.8333, 0.8333, 0.5359], ["C", 0.6667, 1.0, 0.5359], ["C", 0.8333, 0.3333, 0.5359], ["C", 0.0, 0.6667, 0.5359], ["C", 0.0, 0.1667, 0.5359], ["Si", 0.1667, 0.5, 0.4941], ["Si", 0.3333, 0.8333, 0.4941], ["Si", 0.1667, 1.0, 0.4941], ["Si", 0.3333, 0.3333, 0.4941], ["Si", 0.5, 0.6667, 0.4941], ["Si", 0.5, 0.1667, 0.4941], ["Si", 0.6667, 0.5, 0.4941], ["Si", 0.8333, 0.8333, 0.4941], ["Si", 0.6667, 1.0, 0.4941], ["Si", 0.8333, 0.3333, 0.4941], ["Si", 0.0, 0.6667, 0.4941], ["Si", 0.0, 0.1667, 0.4941], ["C", 0.1667, 0.6667, 0.4801], ["C", 0.3333, 0.0, 0.4801], ["C", 0.1667, 0.1667, 0.4801], ["C", 0.3333, 0.5, 0.4801], ["C", 0.5, 0.8333, 0.4801], ["C", 0.5, 0.3333, 0.4801], ["C", 0.6667, 0.6667, 0.4801], ["C", 0.8333, 0.0, 0.4801], ["C", 0.6667, 0.1667, 0.4801], ["C", 0.8333, 0.5, 0.4801], ["C", 0.0, 0.8333, 0.4801], ["C", 0.0, 0.3333, 0.4801], ["Si", 0.1667, 0.6667, 0.4384], ["Si", 0.3333, 0.0, 0.4384], ["Si", 0.1667, 0.1667, 0.4384], ["Si", 0.3333, 0.5, 0.4384], ["Si", 0.5, 0.8333, 0.4384], ["Si", 0.5, 0.3333, 0.4384], ["Si", 0.6667, 0.6667, 0.4384], ["Si", 0.8333, 0.0, 0.4384], ["Si", 0.6667, 0.1667, 0.4384], ["Si", 0.8333, 0.5, 0.4384], ["Si", 0.0, 0.8333, 0.4384], ["Si", 0.0, 0.3333, 0.4384], ["C", 1.0, 0.5, 0.4247], ["C", 0.1667, 0.8333, 0.4247], ["C", 0.0, 0.0, 0.4247], ["C", 0.1667, 0.3333, 0.4247], ["C", 0.3333, 0.6667, 0.4247], ["C", 0.3333, 0.1667, 0.4247], ["C", 0.5, 0.5, 0.4247], ["C", 0.6667, 0.8333, 0.4247], ["C", 0.5, 1.0, 0.4247], ["C", 0.6667, 0.3333, 0.4247], ["C", 0.8333, 0.6667, 0.4247], ["C", 0.8333, 0.1667, 0.4247], ["Si", 1.0, 0.5, 0.3828], ["Si", 0.1667, 0.8333, 0.3828], ["Si", 0.0, 0.0, 0.3828], ["Si", 0.1667, 0.3333, 0.3828], ["Si", 0.3333, 0.6667, 0.3828], ["Si", 0.3333, 0.1667, 0.3828], ["Si", 0.5, 0.5, 0.3828], ["Si", 0.6667, 0.8333, 0.3828], ["Si", 0.5, 1.0, 0.3828], ["Si", 0.6667, 0.3333, 0.3828], ["Si", 0.8333, 0.6667, 0.3828], ["Si", 0.8333, 0.1667, 0.3828], ["C", 0.1667, 0.6667, 0.3689], ["C", 0.3333, 0.0, 0.3689], ["C", 0.1667, 0.1667, 0.3689], ["C", 0.3333, 0.5, 0.3689], ["C", 0.5, 0.8333, 0.3689], ["C", 0.5, 0.3333, 0.3689], ["C", 0.6667, 0.6667, 0.3689], ["C", 0.8333, 0.0, 0.3689], ["C", 0.6667, 0.1667, 0.3689], ["C", 0.8333, 0.5, 0.3689], ["C", 0.0, 0.8333, 0.3689], ["C", 0.0, 0.3333, 0.3689], ["H", 0.1667, 0.6667, 0.3453], ["H", 0.3333, 0.0, 0.3453], ["H", 0.1667, 0.1667, 0.3453], ["H", 0.3333, 0.5, 0.3453], ["H", 0.5, 0.8333, 0.3453], ["H", 0.5, 0.3333, 0.3453], ["H", 0.6667, 0.6667, 0.3453], ["H", 0.8333, 0.0, 0.3453], ["H", 0.6667, 0.1667, 0.3453], ["H", 0.8333, 0.5, 0.3453], ["H", 0.0, 0.8333, 0.3453], ["H", 0.0, 0.3333, 0.3453], ["Si", 0.995, 0.4996, 0.0002], ["Si", 0.1683, 0.8344, 0.998], ["Si", 0.0048, 0.0018, 0.001], ["Si", 0.1672, 0.3416, 0.0006], ["Si", 0.3305, 0.6693, 0.0002], ["Si", 0.3324, 0.1697, 0.9987], ["Si", 0.4986, 0.5061, 0.9987], ["Si", 0.6682, 0.8392, 0.9998], ["Si", 0.5022, 0.006, 0.0016], ["Si", 0.6693, 0.3359, 0.9996], ["Si", 0.8326, 0.6703, 0.9981], ["Si", 0.8351, 0.1699, 0.0029], ["C", 0.1641, 0.6678, 0.0138], ["C", 0.3322, 0.003, 0.0136], ["C", 0.1684, 0.1722, 0.0138], ["C", 0.3343, 0.5048, 0.0144], ["C", 0.5004, 0.8365, 0.0139], ["C", 0.5, 0.3368, 0.0124], ["C", 0.6667, 0.6708, 0.0132], ["C", 0.8362, 0.0022, 0.0141], ["C", 0.6688, 0.1708, 0.0152], ["C", 0.8314, 0.504, 0.0139], ["C", 0.0012, 0.8333, 0.0134], ["C", 0.9999, 0.3365, 0.015], ["Si", 0.166, 0.6671, 0.0553], ["Si", 0.3325, 0.0004, 0.0553], ["Si", 0.1675, 0.1677, 0.0555], ["Si", 0.3338, 0.5009, 0.0557], ["Si", 0.4999, 0.8333, 0.0556], ["Si", 0.4998, 0.334, 0.0548], ["Si", 0.6666, 0.6671, 0.0551], ["Si", 0.8338, 0.0003, 0.0559], ["Si", 0.6674, 0.1677, 0.0563], ["Si", 0.8329, 0.5012, 0.0553], ["Si", 0.0003, 0.8326, 0.0552], ["Si", 0.9998, 0.3337, 0.0562], ["C", 0.1667, 0.5, 0.0694], ["C", 0.3333, 0.8333, 0.0694], ["C", 0.1667, 1.0, 0.0694], ["C", 0.3333, 0.3333, 0.0694], ["C", 0.5, 0.6667, 0.0694], ["C", 0.5, 0.1667, 0.0694], ["C", 0.6667, 0.5, 0.0694], ["C", 0.8333, 0.8333, 0.0694], ["C", 0.6667, 1.0, 0.0694], ["C", 0.8333, 0.3333, 0.0694], ["C", 0.0, 0.6667, 0.0694], ["C", 0.0, 0.1667, 0.0694], ["Si", 0.1667, 0.5, 0.1112], ["Si", 0.3333, 0.8333, 0.1112], ["Si", 0.1667, 1.0, 0.1112], ["Si", 0.3333, 0.3333, 0.1112], ["Si", 0.5, 0.6667, 0.1112], ["Si", 0.5, 0.1667, 0.1112], ["Si", 0.6667, 0.5, 0.1112], ["Si", 0.8333, 0.8333, 0.1112], ["Si", 0.6667, 1.0, 0.1112], ["Si", 0.8333, 0.3333, 0.1112], ["Si", 0.0, 0.6667, 0.1112], ["Si", 0.0, 0.1667, 0.1112], ["C", 0.1667, 0.6667, 0.1252], ["C", 0.3333, 0.0, 0.1252], ["C", 0.1667, 0.1667, 0.1252], ["C", 0.3333, 0.5, 0.1252], ["C", 0.5, 0.8333, 0.1252], ["C", 0.5, 0.3333, 0.1252], ["C", 0.6667, 0.6667, 0.1252], ["C", 0.8333, 0.0, 0.1252], ["C", 0.6667, 0.1667, 0.1252], ["C", 0.8333, 0.5, 0.1252], ["C", 0.0, 0.8333, 0.1252], ["C", 0.0, 0.3333, 0.1252], ["Si", 0.1667, 0.6667, 0.1669], ["Si", 0.3333, 0.0, 0.1669], ["Si", 0.1667, 0.1667, 0.1669], ["Si", 0.3333, 0.5, 0.1669], ["Si", 0.5, 0.8333, 0.1669], ["Si", 0.5, 0.3333, 0.1669], ["Si", 0.6667, 0.6667, 0.1669], ["Si", 0.8333, 0.0, 0.1669], ["Si", 0.6667, 0.1667, 0.1669], ["Si", 0.8333, 0.5, 0.1669], ["Si", 0.0, 0.8333, 0.1669], ["Si", 0.0, 0.3333, 0.1669], ["C", 1.0, 0.5, 0.1806], ["C", 0.1667, 0.8333, 0.1806], ["C", 0.0, 0.0, 0.1806], ["C", 0.1667, 0.3333, 0.1806], ["C", 0.3333, 0.6667, 0.1806], ["C", 0.3333, 0.1667, 0.1806], ["C", 0.5, 0.5, 0.1806], ["C", 0.6667, 0.8333, 0.1806], ["C", 0.5, 1.0, 0.1806], ["C", 0.6667, 0.3333, 0.1806], ["C", 0.8333, 0.6667, 0.1806], ["C", 0.8333, 0.1667, 0.1806], ["Si", 1.0, 0.5, 0.2225], ["Si", 0.1667, 0.8333, 0.2225], ["Si", 0.0, 0.0, 0.2225], ["Si", 0.1667, 0.3333, 0.2225], ["Si", 0.3333, 0.6667, 0.2225], ["Si", 0.3333, 0.1667, 0.2225], ["Si", 0.5, 0.5, 0.2225], ["Si", 0.6667, 0.8333, 0.2225], ["Si", 0.5, 1.0, 0.2225], ["Si", 0.6667, 0.3333, 0.2225], ["Si", 0.8333, 0.6667, 0.2225], ["Si", 0.8333, 0.1667, 0.2225], ["C", 0.1667, 0.6667, 0.2364], ["C", 0.3333, 0.0, 0.2364], ["C", 0.1667, 0.1667, 0.2364], ["C", 0.3333, 0.5, 0.2364], ["C", 0.5, 0.8333, 0.2364], ["C", 0.5, 0.3333, 0.2364], ["C", 0.6667, 0.6667, 0.2364], ["C", 0.8333, 0.0, 0.2364], ["C", 0.6667, 0.1667, 0.2364], ["C", 0.8333, 0.5, 0.2364], ["C", 0.0, 0.8333, 0.2364], ["C", 0.0, 0.3333, 0.2364], ["H", 0.1667, 0.6667, 0.26], ["H", 0.3333, 0.0, 0.26], ["H", 0.1667, 0.1667, 0.26], ["H", 0.3333, 0.5, 0.26], ["H", 0.5, 0.8333, 0.26], ["H", 0.5, 0.3333, 0.26], ["H", 0.6667, 0.6667, 0.26], ["H", 0.8333, 0.0, 0.26], ["H", 0.6667, 0.1667, 0.26], ["H", 0.8333, 0.5, 0.26], ["H", 0.0, 0.8333, 0.26], ["H", 0.0, 0.3333, 0.26], ["O", 0.9102, 0.101, 0.9265], ["Lu", 0.8382, 0.4263, 0.6735], ["O", 0.9588, 0.4586, 0.7128], ["O", 0.9152, 0.9102, 0.8845], ["O", 0.1733, 0.3437, 0.6413], ["O", 0.5332, 0.46, 0.8769], ["La", 0.7325, 0.4523, 0.7935], ["Lu", 0.3203, 0.5032, 0.6727], ["O", 0.3127, 0.1526, 0.6414], ["O", 0.7672, 0.3655, 0.8367], ["O", 0.4984, 0.505, 0.6436], ["O", 0.4689, 0.0726, 0.8337], ["O", 0.5067, 0.5599, 0.704], ["O", 0.5, 0.9153, 0.9172], ["O", 0.187, 0.1328, 0.7683], ["Lu", 0.9677, 0.5158, 0.857], ["O", 0.664, 0.2196, 0.6943], ["Lu", 0.3564, 0.0083, 0.9352], ["O", 0.3881, 0.1669, 0.7211], ["La", 0.0271, 0.173, 0.6772], ["O", 0.4969, 0.5183, 0.9625], ["La", 0.734, 0.1419, 0.8249], ["O", 0.2712, 0.9543, 0.8902], ["O", 0.9952, 0.9937, 0.6414], ["O", 0.898, 0.1572, 0.7229], ["O", 0.5053, 0.2894, 0.7766], ["O", 0.1819, 0.6081, 0.8367], ["La", 0.351, 0.372, 0.7476], ["O", 0.723, 0.0795, 0.8755], ["O", 0.8257, 0.6764, 0.9619], ["O", 0.8338, 0.6796, 0.6403], ["Lu", 0.947, 0.1337, 0.8802], ["La", 0.5622, 0.109, 0.7407], ["O", 0.3188, 0.1644, 0.962], ["O", 0.239, 0.319, 0.7021], ["Lu", 0.6154, 0.7863, 0.7927], ["O", 0.2911, 0.6378, 0.7026], ["La", 0.4704, 0.2726, 0.6758], ["O", 0.8335, 0.173, 0.6435], ["O", 0.1907, 0.2282, 0.8928], ["O", 0.8307, 0.6227, 0.6938], ["La", 0.6917, 0.6846, 0.8604], ["Lu", 0.8484, 0.8641, 0.9338], ["O", 0.7605, 0.25, 0.7757], ["Lu", 0.0665, 0.8575, 0.868], ["Lu", 0.4954, 0.7461, 0.7242], ["O", 0.6755, 0.3303, 0.964], ["La", 0.2183, 0.6387, 0.787], ["O", 0.4256, 0.6344, 0.7681], ["O", 0.1456, 0.8132, 0.7033], ["O", 0.528, 0.2108, 0.9119], ["O", 0.3022, 0.9299, 0.7693], ["Lu", 0.9478, 0.8331, 0.7996], ["O", 0.3249, 0.6687, 0.9645], ["La", 0.1199, 0.5958, 0.9272], ["O", 0.0224, 0.9844, 0.7038], ["Lu", 0.3355, 0.1002, 0.7995], ["O", 0.1363, 0.3783, 0.7756], ["Lu", 0.6583, 0.0204, 0.6722], ["Lu", 0.6748, 0.6801, 0.6716], ["O", 0.958, 0.8202, 0.7535], ["O", 0.1652, 0.3544, 0.9651], ["O", 0.926, 0.6898, 0.837], ["O", 0.6612, 0.841, 0.6426], ["O", 0.3423, 0.6357, 0.8968], ["O", 0.6619, 0.6999, 0.9118], ["O", 0.6639, 0.3463, 0.6413], ["La", 0.251, 0.4453, 0.8632], ["O", 0.1277, 0.9883, 0.8264], ["O", 0.6385, 0.9178, 0.7559], ["O", 0.9868, 0.6541, 0.8933], ["O", 0.5149, 0.0253, 0.9664], ["O", 0.7127, 0.665, 0.8026], ["Lu", 0.3037, 0.804, 0.6736], ["O", 0.0145, 0.9985, 0.9653], ["Lu", 0.1864, 0.9899, 0.7342], ["Lu", 0.1433, 0.1918, 0.939], ["O", 0.0026, 0.5047, 0.6423], ["O", 0.0339, 0.4033, 0.8895], ["O", 0.8663, 0.9797, 0.7954], ["O", 0.1668, 0.832, 0.641], ["O", 0.3343, 0.6691, 0.6417], ["Lu", 0.01, 0.8355, 0.6686], ["O", 0.1809, 0.8364, 0.9619], ["O", 0.4875, 0.9894, 0.643], ["O", 0.9804, 0.4835, 0.965], ["O", 0.9828, 0.5579, 0.7715], ["Lu", 0.9512, 0.3379, 0.7493], ["O", 0.2977, 0.288, 0.8274], ["O", 0.9869, 0.2427, 0.838], ["O", 0.5606, 0.7913, 0.8371], ["La", 0.7064, 0.1424, 0.9303], ["Lu", 0.9745, 0.6511, 0.7286], ["Lu", 0.093, 0.1909, 0.8045], ["O", 0.7074, 0.8587, 0.7004], ["La", 0.6319, 0.466, 0.9294], ["O", 0.4819, 0.9239, 0.7037], ["Lu", 0.49, 0.7159, 0.9336], ["La", 0.4419, 0.8771, 0.8688], ["O", 0.6773, 0.854, 0.9635], ["Lu", 0.8517, 0.9548, 0.7371], ["La", 0.4057, 0.2146, 0.8681]]}, "structure_after_r2scan": {"lattice_angstrom": [[9.228, 5.328, 0.0], [-9.228, 5.328, 0.0], [0.0, 0.0, 45.274]], "sites_fractional": [["Si", 0.0019, 0.5021, 0.6057], ["Si", 0.1687, 0.832, 0.6042], ["Si", 0.9991, 0.9966, 0.6051], ["Si", 0.1649, 0.3319, 0.605], ["Si", 0.3331, 0.6638, 0.6049], ["Si", 0.3288, 0.1629, 0.6054], ["Si", 0.4987, 0.4976, 0.6054], ["Si", 0.665, 0.8317, 0.606], ["Si", 0.4969, 0.9962, 0.6063], ["Si", 0.6657, 0.3345, 0.6052], ["Si", 0.833, 0.6666, 0.6035], ["Si", 0.8341, 0.1687, 0.6069], ["C", 0.168, 0.6659, 0.591], ["C", 0.3339, 0.9995, 0.5914], ["C", 0.1641, 0.1648, 0.5914], ["C", 0.3329, 0.4976, 0.5914], ["C", 0.4995, 0.8321, 0.5917], ["C", 0.4976, 0.3313, 0.5918], ["C", 0.6645, 0.6654, 0.5914], ["C", 0.8325, 0.0002, 0.5926], ["C", 0.6655, 0.1653, 0.5929], ["C", 0.8333, 0.4995, 0.5912], ["C", 0.0015, 0.8326, 0.5907], ["C", 0.9988, 0.3331, 0.5919], ["Si", 0.1668, 0.6663, 0.5496], ["Si", 0.3338, 1.0, 0.5498], ["Si", 0.1661, 0.1662, 0.5498], ["Si", 0.3333, 0.4995, 0.5497], ["Si", 0.4999, 0.8332, 0.55], ["Si", 0.4994, 0.333, 0.5499], ["Si", 0.6657, 0.6663, 0.5497], ["Si", 0.8331, 0.0003, 0.5503], ["Si", 0.6664, 0.1661, 0.5504], ["Si", 0.8334, 0.4997, 0.5497], ["Si", 0.0006, 0.8334, 0.5494], ["Si", 0.9994, 0.3329, 0.5501], ["C", 0.1667, 0.5, 0.5359], ["C", 0.3333, 0.8333, 0.5359], ["C", 0.1667, 1.0, 0.5359], ["C", 0.3333, 0.3333, 0.5359], ["C", 0.5, 0.6667, 0.5359], ["C", 0.5, 0.1667, 0.5359], ["C", 0.6667, 0.5, 0.5359], ["C", 0.8333, 0.8333, 0.5359], ["C", 0.6667, 1.0, 0.5359], ["C", 0.8333, 0.3333, 0.5359], ["C", 0.0, 0.6667, 0.5359], ["C", 0.0, 0.1667, 0.5359], ["Si", 0.1667, 0.5, 0.4941], ["Si", 0.3333, 0.8333, 0.4941], ["Si", 0.1667, 1.0, 0.4941], ["Si", 0.3333, 0.3333, 0.4941], ["Si", 0.5, 0.6667, 0.4941], ["Si", 0.5, 0.1667, 0.4941], ["Si", 0.6667, 0.5, 0.4941], ["Si", 0.8333, 0.8333, 0.4941], ["Si", 0.6667, 1.0, 0.4941], ["Si", 0.8333, 0.3333, 0.4941], ["Si", 0.0, 0.6667, 0.4941], ["Si", 0.0, 0.1667, 0.4941], ["C", 0.1667, 0.6667, 0.4801], ["C", 0.3333, 0.0, 0.4801], ["C", 0.1667, 0.1667, 0.4801], ["C", 0.3333, 0.5, 0.4801], ["C", 0.5, 0.8333, 0.4801], ["C", 0.5, 0.3333, 0.4801], ["C", 0.6667, 0.6667, 0.4801], ["C", 0.8333, 0.0, 0.4801], ["C", 0.6667, 0.1667, 0.4801], ["C", 0.8333, 0.5, 0.4801], ["C", 0.0, 0.8333, 0.4801], ["C", 0.0, 0.3333, 0.4801], ["Si", 0.1667, 0.6667, 0.4384], ["Si", 0.3333, 0.0, 0.4384], ["Si", 0.1667, 0.1667, 0.4384], ["Si", 0.3333, 0.5, 0.4384], ["Si", 0.5, 0.8333, 0.4384], ["Si", 0.5, 0.3333, 0.4384], ["Si", 0.6667, 0.6667, 0.4384], ["Si", 0.8333, 0.0, 0.4384], ["Si", 0.6667, 0.1667, 0.4384], ["Si", 0.8333, 0.5, 0.4384], ["Si", 0.0, 0.8333, 0.4384], ["Si", 0.0, 0.3333, 0.4384], ["C", 1.0, 0.5, 0.4247], ["C", 0.1667, 0.8333, 0.4247], ["C", 0.0, 0.0, 0.4247], ["C", 0.1667, 0.3333, 0.4247], ["C", 0.3333, 0.6667, 0.4247], ["C", 0.3333, 0.1667, 0.4247], ["C", 0.5, 0.5, 0.4247], ["C", 0.6667, 0.8333, 0.4247], ["C", 0.5, 1.0, 0.4247], ["C", 0.6667, 0.3333, 0.4247], ["C", 0.8333, 0.6667, 0.4247], ["C", 0.8333, 0.1667, 0.4247], ["Si", 1.0, 0.5, 0.3828], ["Si", 0.1667, 0.8333, 0.3828], ["Si", 0.0, 0.0, 0.3828], ["Si", 0.1667, 0.3333, 0.3828], ["Si", 0.3333, 0.6667, 0.3828], ["Si", 0.3333, 0.1667, 0.3828], ["Si", 0.5, 0.5, 0.3828], ["Si", 0.6667, 0.8333, 0.3828], ["Si", 0.5, 1.0, 0.3828], ["Si", 0.6667, 0.3333, 0.3828], ["Si", 0.8333, 0.6667, 0.3828], ["Si", 0.8333, 0.1667, 0.3828], ["C", 0.1667, 0.6667, 0.3689], ["C", 0.3333, 0.0, 0.3689], ["C", 0.1667, 0.1667, 0.3689], ["C", 0.3333, 0.5, 0.3689], ["C", 0.5, 0.8333, 0.3689], ["C", 0.5, 0.3333, 0.3689], ["C", 0.6667, 0.6667, 0.3689], ["C", 0.8333, 0.0, 0.3689], ["C", 0.6667, 0.1667, 0.3689], ["C", 0.8333, 0.5, 0.3689], ["C", 0.0, 0.8333, 0.3689], ["C", 0.0, 0.3333, 0.3689], ["H", 0.1667, 0.6667, 0.3453], ["H", 0.3333, 0.0, 0.3453], ["H", 0.1667, 0.1667, 0.3453], ["H", 0.3333, 0.5, 0.3453], ["H", 0.5, 0.8333, 0.3453], ["H", 0.5, 0.3333, 0.3453], ["H", 0.6667, 0.6667, 0.3453], ["H", 0.8333, 0.0, 0.3453], ["H", 0.6667, 0.1667, 0.3453], ["H", 0.8333, 0.5, 0.3453], ["H", 0.0, 0.8333, 0.3453], ["H", 0.0, 0.3333, 0.3453], ["Si", 0.9944, 0.4982, 0.0001], ["Si", 0.1675, 0.8309, 0.9977], ["Si", 0.0062, 0.9981, 0.0008], ["Si", 0.1679, 0.3384, 0.0001], ["Si", 0.3296, 0.6658, 1.0], ["Si", 0.3336, 0.1668, 0.9981], ["Si", 0.4982, 0.5028, 0.9987], ["Si", 0.6664, 0.8347, 0.9993], ["Si", 0.5015, 0.0013, 0.0009], ["Si", 0.6703, 0.3344, 0.9992], ["Si", 0.832, 0.6665, 0.9981], ["Si", 0.8357, 0.1677, 0.0088], ["C", 0.1639, 0.665, 0.0136], ["C", 0.333, 0.0005, 0.0131], ["C", 0.1688, 0.1695, 0.0133], ["C", 0.3336, 0.5016, 0.0141], ["C", 0.5, 0.8335, 0.0136], ["C", 0.5006, 0.3342, 0.012], ["C", 0.6664, 0.6683, 0.0131], ["C", 0.8361, 0.9994, 0.0136], ["C", 0.6684, 0.1678, 0.0149], ["C", 0.8314, 0.5014, 0.0139], ["C", 0.0007, 0.8303, 0.0134], ["C", 0.0012, 0.3351, 0.0149], ["Si", 0.1658, 0.6669, 0.0551], ["Si", 0.3324, 0.9996, 0.055], ["Si", 0.168, 0.1674, 0.0552], ["Si", 0.3338, 0.5002, 0.0555], ["Si", 0.4993, 0.8323, 0.0553], ["Si", 0.5, 0.3338, 0.0546], ["Si", 0.6661, 0.6664, 0.0549], ["Si", 0.8336, 0.9989, 0.0564], ["Si", 0.6664, 0.1672, 0.0567], ["Si", 0.8328, 0.5012, 0.0552], ["Si", 0.0005, 0.8319, 0.055], ["Si", 0.0009, 0.3344, 0.0568], ["C", 0.1667, 0.5, 0.0694], ["C", 0.3333, 0.8333, 0.0694], ["C", 0.1667, 1.0, 0.0694], ["C", 0.3333, 0.3333, 0.0694], ["C", 0.5, 0.6667, 0.0694], ["C", 0.5, 0.1667, 0.0694], ["C", 0.6667, 0.5, 0.0694], ["C", 0.8333, 0.8333, 0.0694], ["C", 0.6667, 1.0, 0.0694], ["C", 0.8333, 0.3333, 0.0694], ["C", 0.0, 0.6667, 0.0694], ["C", 0.0, 0.1667, 0.0694], ["Si", 0.1667, 0.5, 0.1112], ["Si", 0.3333, 0.8333, 0.1112], ["Si", 0.1667, 1.0, 0.1112], ["Si", 0.3333, 0.3333, 0.1112], ["Si", 0.5, 0.6667, 0.1112], ["Si", 0.5, 0.1667, 0.1112], ["Si", 0.6667, 0.5, 0.1112], ["Si", 0.8333, 0.8333, 0.1112], ["Si", 0.6667, 1.0, 0.1112], ["Si", 0.8333, 0.3333, 0.1112], ["Si", 0.0, 0.6667, 0.1112], ["Si", 0.0, 0.1667, 0.1112], ["C", 0.1667, 0.6667, 0.1252], ["C", 0.3333, 0.0, 0.1252], ["C", 0.1667, 0.1667, 0.1252], ["C", 0.3333, 0.5, 0.1252], ["C", 0.5, 0.8333, 0.1252], ["C", 0.5, 0.3333, 0.1252], ["C", 0.6667, 0.6667, 0.1252], ["C", 0.8333, 0.0, 0.1252], ["C", 0.6667, 0.1667, 0.1252], ["C", 0.8333, 0.5, 0.1252], ["C", 0.0, 0.8333, 0.1252], ["C", 0.0, 0.3333, 0.1252], ["Si", 0.1667, 0.6667, 0.1669], ["Si", 0.3333, 0.0, 0.1669], ["Si", 0.1667, 0.1667, 0.1669], ["Si", 0.3333, 0.5, 0.1669], ["Si", 0.5, 0.8333, 0.1669], ["Si", 0.5, 0.3333, 0.1669], ["Si", 0.6667, 0.6667, 0.1669], ["Si", 0.8333, 0.0, 0.1669], ["Si", 0.6667, 0.1667, 0.1669], ["Si", 0.8333, 0.5, 0.1669], ["Si", 0.0, 0.8333, 0.1669], ["Si", 0.0, 0.3333, 0.1669], ["C", 1.0, 0.5, 0.1806], ["C", 0.1667, 0.8333, 0.1806], ["C", 0.0, 0.0, 0.1806], ["C", 0.1667, 0.3333, 0.1806], ["C", 0.3333, 0.6667, 0.1806], ["C", 0.3333, 0.1667, 0.1806], ["C", 0.5, 0.5, 0.1806], ["C", 0.6667, 0.8333, 0.1806], ["C", 0.5, 1.0, 0.1806], ["C", 0.6667, 0.3333, 0.1806], ["C", 0.8333, 0.6667, 0.1806], ["C", 0.8333, 0.1667, 0.1806], ["Si", 1.0, 0.5, 0.2225], ["Si", 0.1667, 0.8333, 0.2225], ["Si", 0.0, 0.0, 0.2225], ["Si", 0.1667, 0.3333, 0.2225], ["Si", 0.3333, 0.6667, 0.2225], ["Si", 0.3333, 0.1667, 0.2225], ["Si", 0.5, 0.5, 0.2225], ["Si", 0.6667, 0.8333, 0.2225], ["Si", 0.5, 1.0, 0.2225], ["Si", 0.6667, 0.3333, 0.2225], ["Si", 0.8333, 0.6667, 0.2225], ["Si", 0.8333, 0.1667, 0.2225], ["C", 0.1667, 0.6667, 0.2364], ["C", 0.3333, 0.0, 0.2364], ["C", 0.1667, 0.1667, 0.2364], ["C", 0.3333, 0.5, 0.2364], ["C", 0.5, 0.8333, 0.2364], ["C", 0.5, 0.3333, 0.2364], ["C", 0.6667, 0.6667, 0.2364], ["C", 0.8333, 0.0, 0.2364], ["C", 0.6667, 0.1667, 0.2364], ["C", 0.8333, 0.5, 0.2364], ["C", 0.0, 0.8333, 0.2364], ["C", 0.0, 0.3333, 0.2364], ["H", 0.1667, 0.6667, 0.26], ["H", 0.3333, 0.0, 0.26], ["H", 0.1667, 0.1667, 0.26], ["H", 0.3333, 0.5, 0.26], ["H", 0.5, 0.8333, 0.26], ["H", 0.5, 0.3333, 0.26], ["H", 0.6667, 0.6667, 0.26], ["H", 0.8333, 0.0, 0.26], ["H", 0.6667, 0.1667, 0.26], ["H", 0.8333, 0.5, 0.26], ["H", 0.0, 0.8333, 0.26], ["H", 0.0, 0.3333, 0.26], ["O", 0.9089, 0.0897, 0.9264], ["Lu", 0.8424, 0.3911, 0.6717], ["O", 0.9654, 0.4308, 0.7114], ["O", 0.9195, 0.891, 0.8851], ["O", 0.1649, 0.3326, 0.6412], ["O", 0.5246, 0.4418, 0.8756], ["La", 0.7295, 0.4223, 0.7936], ["Lu", 0.3216, 0.4858, 0.6715], ["O", 0.3191, 0.1559, 0.6413], ["O", 0.7681, 0.3375, 0.8366], ["O", 0.4986, 0.4978, 0.6426], ["O", 0.4675, 0.0425, 0.8332], ["O", 0.5079, 0.5337, 0.7037], ["O", 0.4937, 0.8974, 0.9169], ["O", 0.1855, 0.1009, 0.7682], ["Lu", 0.9708, 0.4895, 0.8565], ["O", 0.6638, 0.1979, 0.6944], ["Lu", 0.3543, 0.9931, 0.935], ["O", 0.3851, 0.136, 0.7204], ["La", 0.0303, 0.1558, 0.6774], ["O", 0.4938, 0.5119, 0.9624], ["La", 0.7317, 0.1123, 0.8239], ["O", 0.2726, 0.9373, 0.8896], ["O", 0.9984, 0.9845, 0.6414], ["O", 0.8938, 0.1306, 0.7224], ["O", 0.5032, 0.2578, 0.7764], ["O", 0.1856, 0.5844, 0.8362], ["La", 0.3468, 0.3435, 0.7471], ["O", 0.7213, 0.0538, 0.8753], ["O", 0.8234, 0.6679, 0.9619], ["O", 0.834, 0.6772, 0.6393], ["Lu", 0.9506, 0.1183, 0.8801], ["La", 0.5663, 0.0842, 0.7394], ["O", 0.3223, 0.1608, 0.9612], ["O", 0.2442, 0.2984, 0.701], ["Lu", 0.6155, 0.7576, 0.7921], ["O", 0.2942, 0.6197, 0.7015], ["La", 0.4751, 0.2609, 0.6765], ["O", 0.8348, 0.1737, 0.6443], ["O", 0.1928, 0.2084, 0.8929], ["O", 0.8245, 0.5889, 0.6921], ["La", 0.6947, 0.6661, 0.8604], ["Lu", 0.8482, 0.8505, 0.9339], ["O", 0.7604, 0.2229, 0.7753], ["Lu", 0.0664, 0.8329, 0.8682], ["Lu", 0.4964, 0.7206, 0.7236], ["O", 0.6771, 0.3235, 0.9637], ["La", 0.2187, 0.6176, 0.7859], ["O", 0.4247, 0.6063, 0.7675], ["O", 0.1414, 0.7854, 0.7021], ["O", 0.5299, 0.1972, 0.9107], ["O", 0.2938, 0.8896, 0.7694], ["Lu", 0.9494, 0.8032, 0.7985], ["O", 0.3247, 0.6638, 0.9642], ["La", 0.1204, 0.5676, 0.927], ["O", 0.0253, 0.9639, 0.7035], ["Lu", 0.3337, 0.0634, 0.7984], ["O", 0.1369, 0.348, 0.7745], ["Lu", 0.6594, 0.9998, 0.6713], ["Lu", 0.6748, 0.658, 0.6712], ["O", 0.9564, 0.7906, 0.7523], ["O", 0.1608, 0.3481, 0.9643], ["O", 0.9247, 0.6626, 0.8371], ["O", 0.6625, 0.83, 0.6424], ["O", 0.3435, 0.6143, 0.8974], ["O", 0.6618, 0.684, 0.9115], ["O", 0.6659, 0.3426, 0.6413], ["La", 0.2626, 0.4257, 0.8629], ["O", 0.1305, 0.9601, 0.826], ["O", 0.6366, 0.8927, 0.7559], ["O", 0.995, 0.63, 0.8927], ["O", 0.5188, 0.021, 0.9657], ["O", 0.7141, 0.6378, 0.8015], ["Lu", 0.3053, 0.7883, 0.6728], ["O", 0.0149, 0.9914, 0.9651], ["Lu", 0.1845, 0.9597, 0.7334], ["Lu", 0.1431, 0.1827, 0.9392], ["O", 0.0052, 0.5082, 0.6414], ["O", 0.0314, 0.3733, 0.8892], ["O", 0.8678, 0.9498, 0.7937], ["O", 0.1742, 0.8304, 0.6406], ["O", 0.3335, 0.6562, 0.641], ["Lu", 0.0099, 0.8172, 0.6674], ["O", 0.1795, 0.8309, 0.9617], ["O", 0.4902, 0.9816, 0.643], ["O", 0.9775, 0.4751, 0.9651], ["O", 0.9805, 0.5303, 0.7704], ["Lu", 0.9522, 0.3127, 0.749], ["O", 0.2958, 0.2656, 0.8278], ["O", 0.9811, 0.212, 0.8368], ["O", 0.561, 0.7677, 0.8363], ["La", 0.7021, 0.1241, 0.9267], ["Lu", 0.9697, 0.6207, 0.7263], ["Lu", 0.0934, 0.1627, 0.8043], ["O", 0.7092, 0.8337, 0.7003], ["La", 0.6209, 0.4471, 0.9299], ["O", 0.4855, 0.9013, 0.7028], ["Lu", 0.4909, 0.7013, 0.9342], ["La", 0.4366, 0.8503, 0.8683], ["O", 0.6784, 0.8496, 0.963], ["Lu", 0.8526, 0.9302, 0.7372], ["La", 0.4048, 0.1907, 0.8669]]}, "definitions": "The barrier for holes is the channel's valence edge less the insulator's, and that for electrons is the insulator's conduction edge less the channel's. By our own rule, the glass's valence edge passes over one filled level for every 20 anions, which in oxides usually puts it 0.2 to 0.7 eV under the highest, and with nitrogen can put it further. Its conduction edge passes over up to as many empty levels that are spread over fewer than ten atoms.", "notes_on_the_results": {"caveats": ["Half or more of this design's stacks partly crystallised, so its mean barriers aren't those of a wholly amorphous insulator."]}, "run_times": ["r²SCAN and HSE06 on the channel's crystal (8 atoms): 8 s on 16 vCPUs (Intel Xeon).", "melt, quench and vibrations of the glass with PET-MAD, 6 runs (95 atoms): 1,425 to 1,650 s each on 4 vCPUs (AMD EPYC).", "r²SCAN relaxation of the glass in the DFT code, 6 runs (95 atoms): 229 to 767 s each on 16 vCPUs (AMD EPYC, Intel Xeon).", "levels of the glass in the DFT code, once with HSE06 and twice with dielectric-dependent PBE0, 6 runs (95 atoms): 422 to 898 s each on 16 vCPUs (AMD EPYC).", "melt and quench of the insulator on the channel with PET-MAD, 10 runs (270 atoms): 1,257 to 2,794 s each on 16 vCPUs (AMD EPYC).", "r²SCAN relaxation of the stack in the DFT code, 10 runs (366 atoms): 261 to 1,275 s each on 16 vCPUs (AMD EPYC, Intel Xeon)."]}